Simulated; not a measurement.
{"formula": "C5H22B11NSn", "space_group": "P-1", "property": "electric field gradients and quadrupole couplings", "method": {"name": "r²SCAN+rVV10", "program": "dft", "known_error": "In our tests on 74 crystals, 83 quadrupole couplings of various elements lay typically 10% from the measured ones, and within 25% four times in five, though small ones can be far off."}, "notes": ["The gradients are for atoms at rest. Vzz is the tensor's principal value of largest size. A coupling is the size of eQVzz/h, for the isotope's tabulated quadrupole moment Q (Stone, IAEA, INDC(NDS)-0833, 2021). A site's number counts its element's sites in the structure's order.", "Spin–orbit coupling is left out, which can move the gradients at and beside Sn. In our tests it moved some heavy elements' by next to nothing, and Bi's in Bi₂Se₃ by over half.", "Our tests had no ²H, and no ¹⁴N in a molecule. Where water or a CH₃, NH₃ or NH₄ group turns, a measured coupling is an average, and can be far smaller.", "The remaining notes are on the crystal's structure and ground state.", "In a crystal of molecules, the gap in r²SCAN+rVV10 was typically 35 to 45% narrower than by G₀W₀ in our tests."], "structure": {"cell": {"a": 7.001, "b": 9.484, "c": 11.275, "alpha": 86.33, "beta": 87.89, "gamma": 70.28}, "sites": [["N", "2i", 0.0985, 0.1189, 0.2039], ["H", "2i", 0.0431, 0.5896, 0.8776], ["H", "2i", 0.0359, 0.8392, 0.0885], ["H", "2i", 0.0977, 0.1115, 0.657], ["H", "2i", 0.0858, 0.3429, -0.0125], ["H", "2i", 0.0922, 0.5739, 0.2631], ["H", "2i", 0.117, 0.8646, 0.6618], ["H", "2i", 0.1188, 0.6904, 0.7273], ["H", "2i", 0.1274, 0.2453, 0.4653], ["H", "2i", 0.2142, 0.4005, 0.0942], ["H", "2i", 0.1786, 0.4044, 0.393], ["H", "2i", 0.19, 0.651, 0.4986], ["H", "2i", 0.2018, 0.9851, 0.465], ["H", "2i", 0.2504, 0.9207, 0.8518], ["H", "2i", 0.2612, 0.7421, 0.9143], ["H", "2i", 0.2475, 0.3478, 0.812], ["H", "2i", 0.3397, 0.2168, 0.3649], ["H", "2i", 0.3334, 0.1224, 0.0972], ["H", "2i", 0.4175, 0.7551, 0.7905], ["H", "2i", 0.4255, 0.5702, 0.0823], ["H", "2i", 0.4354, 0.8886, 0.0508], ["H", "2i", 0.4556, 0.013, 0.7254], ["H", "2i", 0.4746, 0.5552, 0.6719], ["Sn", "2i", 0.4323, 0.2858, 0.5717], ["B", "2i", 0.0779, 0.8394, 0.3166], ["B", "2i", 0.1571, 0.8083, 0.1659], ["B", "2i", 0.1907, 0.654, 0.2693], ["B", "2i", 0.206, 0.9514, 0.24], ["B", "2i", 0.248, 0.7001, 0.4096], ["B", "2i", 0.2565, 0.8954, 0.3905], ["B", "2i", 0.3863, 0.6522, 0.1625], ["B", "2i", 0.3939, 0.838, 0.144], ["B", "2i", 0.4171, 0.3009, 0.7744], ["B", "2i", 0.4485, 0.5767, 0.3086], ["B", "2i", 0.4628, 0.895, 0.2771], ["C", "2i", 0.1018, 0.3453, 0.0836], ["C", "2i", 0.1061, 0.8047, 0.7461], ["C", "2i", 0.1841, 0.1887, 0.1299], ["C", "2i", 0.243, 0.2899, 0.4297], ["C", "2i", 0.2682, 0.8061, 0.8314]], "relaxed_in": "r²SCAN+rVV10", "starting_structure": "a measured one from the Crystallography Open Database"}, "values": {"sites": {"N": {"Vzz_1e21_V_per_m2": -2.17, "asymmetry": 0.68, "isotope": "14N", "quadrupole_coupling_size_MHz": 1.07, "highest_NQR_line_MHz": 0.987}, "H1": {"Vzz_1e21_V_per_m2": 2.8, "asymmetry": 0.05, "isotope": "2H", "quadrupole_coupling_size_MHz": 0.194, "highest_NQR_line_MHz": 0.148}, "H2": {"Vzz_1e21_V_per_m2": 2.03, "asymmetry": 0.02, "isotope": "2H", "quadrupole_coupling_size_MHz": 0.141, "highest_NQR_line_MHz": 0.106}, "H3": {"Vzz_1e21_V_per_m2": 2.01, "asymmetry": 0.03, "isotope": "2H", "quadrupole_coupling_size_MHz": 0.139, "highest_NQR_line_MHz": 0.105}, "H4": {"Vzz_1e21_V_per_m2": 2.69, "asymmetry": 0.05, "isotope": "2H", "quadrupole_coupling_size_MHz": 0.186, "highest_NQR_line_MHz": 0.141}, "H5": {"Vzz_1e21_V_per_m2": 2.02, "asymmetry": 0.01, "isotope": "2H", "quadrupole_coupling_size_MHz": 0.14, "highest_NQR_line_MHz": 0.105}, "H6": {"Vzz_1e21_V_per_m2": 2.68, "asymmetry": 0.08, "isotope": "2H", "quadrupole_coupling_size_MHz": 0.185, "highest_NQR_line_MHz": 0.142}, "H7": {"Vzz_1e21_V_per_m2": 2.71, "asymmetry": 0.06, "isotope": "2H", "quadrupole_coupling_size_MHz": 0.188, "highest_NQR_line_MHz": 0.144}, "H8": {"Vzz_1e21_V_per_m2": 2.83, "asymmetry": 0.01, "isotope": "2H", "quadrupole_coupling_size_MHz": 0.195, "highest_NQR_line_MHz": 0.147}, "H9": {"Vzz_1e21_V_per_m2": 2.69, "asymmetry": 0.05, "isotope": "2H", "quadrupole_coupling_size_MHz": 0.186, "highest_NQR_line_MHz": 0.142}, "H10": {"Vzz_1e21_V_per_m2": 2.82, "asymmetry": 0.0, "isotope": "2H", "quadrupole_coupling_size_MHz": 0.195, "highest_NQR_line_MHz": 0.146}, "H11": {"Vzz_1e21_V_per_m2": 2.01, "asymmetry": 0.02, "isotope": "2H", "quadrupole_coupling_size_MHz": 0.139, "highest_NQR_line_MHz": 0.105}, "H12": {"Vzz_1e21_V_per_m2": 2.0, "asymmetry": 0.02, "isotope": "2H", "quadrupole_coupling_size_MHz": 0.138, "highest_NQR_line_MHz": 0.104}, "H13": {"Vzz_1e21_V_per_m2": 2.78, "asymmetry": 0.04, "isotope": "2H", "quadrupole_coupling_size_MHz": 0.192, "highest_NQR_line_MHz": 0.146}, "H14": {"Vzz_1e21_V_per_m2": 2.77, "asymmetry": 0.04, "isotope": "2H", "quadrupole_coupling_size_MHz": 0.191, "highest_NQR_line_MHz": 0.146}, "H15": {"Vzz_1e21_V_per_m2": 2.05, "asymmetry": 0.02, "isotope": "2H", "quadrupole_coupling_size_MHz": 0.142, "highest_NQR_line_MHz": 0.107}, "H16": {"Vzz_1e21_V_per_m2": 2.86, "asymmetry": 0.01, "isotope": "2H", "quadrupole_coupling_size_MHz": 0.197, "highest_NQR_line_MHz": 0.149}, "H17": {"Vzz_1e21_V_per_m2": 2.66, "asymmetry": 0.05, "isotope": "2H", "quadrupole_coupling_size_MHz": 0.184, "highest_NQR_line_MHz": 0.14}, "H18": {"Vzz_1e21_V_per_m2": 2.84, "asymmetry": 0.04, "isotope": "2H", "quadrupole_coupling_size_MHz": 0.196, "highest_NQR_line_MHz": 0.149}, "H19": {"Vzz_1e21_V_per_m2": 1.98, "asymmetry": 0.01, "isotope": "2H", "quadrupole_coupling_size_MHz": 0.137, "highest_NQR_line_MHz": 0.103}, "H20": {"Vzz_1e21_V_per_m2": 2.01, "asymmetry": 0.03, "isotope": "2H", "quadrupole_coupling_size_MHz": 0.139, "highest_NQR_line_MHz": 0.105}, "H21": {"Vzz_1e21_V_per_m2": 2.03, "asymmetry": 0.01, "isotope": "2H", "quadrupole_coupling_size_MHz": 0.14, "highest_NQR_line_MHz": 0.106}, "H22": {"Vzz_1e21_V_per_m2": 2.05, "asymmetry": 0.02, "isotope": "2H", "quadrupole_coupling_size_MHz": 0.141, "highest_NQR_line_MHz": 0.107}, "Sn": {"Vzz_1e21_V_per_m2": -17.3, "asymmetry": 0.05}, "B1": {"Vzz_1e21_V_per_m2": -0.95, "asymmetry": 0.12, "Vzz_axis": "towards a neighbouring H", "isotope": "11B", "quadrupole_coupling_size_MHz": 0.93, "highest_NQR_line_MHz": 0.466}, "B2": {"Vzz_1e21_V_per_m2": -0.94, "asymmetry": 0.13, "Vzz_axis": "towards a neighbouring H", "isotope": "11B", "quadrupole_coupling_size_MHz": 0.921, "highest_NQR_line_MHz": 0.462}, "B3": {"Vzz_1e21_V_per_m2": -0.89, "asymmetry": 0.05, "Vzz_axis": "towards a neighbouring H", "isotope": "11B", "quadrupole_coupling_size_MHz": 0.877, "highest_NQR_line_MHz": 0.439}, "B4": {"Vzz_1e21_V_per_m2": 0.74, "asymmetry": 0.12, "Vzz_axis": "towards a neighbouring N", "isotope": "11B", "quadrupole_coupling_size_MHz": 0.729, "highest_NQR_line_MHz": 0.366}, "B5": {"Vzz_1e21_V_per_m2": -1.14, "asymmetry": 0.34, "Vzz_axis": "towards a neighbouring H", "isotope": "11B", "quadrupole_coupling_size_MHz": 1.12, "highest_NQR_line_MHz": 0.572}, "B6": {"Vzz_1e21_V_per_m2": -1.16, "asymmetry": 0.13, "Vzz_axis": "towards a neighbouring H", "isotope": "11B", "quadrupole_coupling_size_MHz": 1.14, "highest_NQR_line_MHz": 0.571}, "B7": {"Vzz_1e21_V_per_m2": -0.98, "asymmetry": 0.02, "Vzz_axis": "towards a neighbouring H", "isotope": "11B", "quadrupole_coupling_size_MHz": 0.964, "highest_NQR_line_MHz": 0.482}, "B8": {"Vzz_1e21_V_per_m2": -0.83, "asymmetry": 0.15, "Vzz_axis": "towards a neighbouring H", "isotope": "11B", "quadrupole_coupling_size_MHz": 0.817, "highest_NQR_line_MHz": 0.41}, "B9": {"Vzz_1e21_V_per_m2": -1.31, "asymmetry": 0.26, "Vzz_axis": "towards a neighbouring H", "isotope": "11B", "quadrupole_coupling_size_MHz": 1.29, "highest_NQR_line_MHz": 0.652}, "B10": {"Vzz_1e21_V_per_m2": -1.22, "asymmetry": 0.35, "Vzz_axis": "towards a neighbouring H", "isotope": "11B", "quadrupole_coupling_size_MHz": 1.19, "highest_NQR_line_MHz": 0.609}, "B11": {"Vzz_1e21_V_per_m2": -1.12, "asymmetry": 0.09, "Vzz_axis": "towards a neighbouring H", "isotope": "11B", "quadrupole_coupling_size_MHz": 1.1, "highest_NQR_line_MHz": 0.553}, "C1": {"Vzz_1e21_V_per_m2": 0.94, "asymmetry": 0.61}, "C2": {"Vzz_1e21_V_per_m2": 3.68, "asymmetry": 0.26}, "C3": {"Vzz_1e21_V_per_m2": 4.94, "asymmetry": 0.43}, "C4": {"Vzz_1e21_V_per_m2": 2.3, "asymmetry": 0.21}, "C5": {"Vzz_1e21_V_per_m2": 1.13, "asymmetry": 0.28}}}, "ground_state": {"method": "r²SCAN+rVV10", "program": "dft", "energy_above_hull_meV_per_atom": 126, "magnetic_order": "none"}, "notes_on_the_results": {"notes": ["By Löwdin's projections, B10's p orbital along the axis of Vzz holds 0.96 electrons, and the two across it 0.76 each on average; B6's p orbital along the axis of Vzz holds 0.98 electrons, and the two across it 0.77 each on average; B9's p orbital along the axis of Vzz holds 0.97 electrons, and the two across it 0.75 each on average. These counts move charge from anions to cations, so they compare only between sites with like neighbours, and to about 0.03 electron. In our tests such counts followed large changes of a gradient, but not always those of about 10%.", "The remaining notes are on the crystal's structure and ground state.", "Its volume ends 5% smaller than in the measured structure from which it began. The calculation leaves out thermal and zero-point expansion."]}, "run_times": {"this_property": ["r²SCAN+rVV10 single point with electric field gradients (80 atoms, 72 k-points): 35 s on 16 vCPUs (AMD EPYC).", "r²SCAN+rVV10 single point (80 atoms, 72 k-points): 52 s on 16 vCPUs (AMD EPYC).", "Together these used 23 vCPU-minutes."]}}